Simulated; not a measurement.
{"material": "Pm-3m YPt₃(110) on Im-3m Ta(110)", "family": "joints between two conductors", "design": {"substrate": "Ta", "film": "YPt3", "fit": 1}, "method": "One abrupt interface between two stoichiometric slabs in vacuum, at 0 K, with the film strained to the substrate. Indices are on the axes of each space group's standard setting. Each crystal was relaxed beforehand in r²SCAN+rVV10 in VASP. The learned potential PET-MAD ranked its faces and endings, and with D3 chose the arrangement, and but for magnetic metals and some other magnets set the film's thinning and inner displacements and each slab's far face, which DFT holds as they are. r²SCAN+rVV10 in our DFT code (PAW, 480 eV, dipole correction) relaxed up to 6 Å on each side of the interface, and the same atoms of each slab alone, for up to three pairs of endings. The values are those of the pair with the highest work of separation less the cost of its two cuts, which is the potential's less what the bare slabs gain in DFT.", "check_against_measurements": {"summary": "The works were compared with published values for 30 pairs. The 6 pairs of solid elements, whose values rest on estimated surface energies, were 0.27 J/m² off (root mean square), but the 24 of a metal on a carbide, nitride or boride, mostly measured as liquid drops and then raised by 28% (the median by which the solid metals' calculated surface energies exceed their liquids' measured surface tensions), were 1.3 J/m² too high on average, and their differences hardly beat predicting none (1.15 against 1.26 J/m²). The work functions of 41 faces, nearly all of elements, were 0.31 eV off, and 0.11 eV too low on average. Works between other compounds, and the distance, are unchecked. About a fifth of the library was added after this comparison: most of its magnets, ordered alloys and semimetals, every crystal of over 24 atoms, and those with Pr, Nd or a noble gas.", "properties": {"work of separation": {"bar": "missed, with an error in a change of 1.18 J/m², against a bar of 0.45 and 1.44 for predicting no change", "least_change_taken_as_resolved": "1.45 J/m²"}, "contact potential": {"bar": "missed, with an error in a change of 0.41 eV, against a bar of 0.30 and 0.82 for predicting no change", "least_change_taken_as_resolved": "0.45 eV"}}}, "warnings": ["Nothing tests how far the two crystals would react in time, or whether this interface could be grown. Other faces, endings or oxygen contents can give very different values."], "substrate": {"formula": "Ta", "space_group": "Im-3m", "lattice_lengths_A": [3.294, 3.294, 3.294], "face": "(110)", "cells_in_the_ending": 1, "outer_planes_before_relaxing": "Ta, Ta at 2.3 Å", "bare_work_function_eV": 4.94}, "film": {"formula": "YPt3", "space_group": "Pm-3m", "lattice_lengths_A": [4.088, 4.088, 4.088], "face": "(110)", "cells_in_the_ending": 1, "outer_planes_before_relaxing": "Pt₂, YPt at 1.4 Å, Pt₂ at 2.9 Å", "on_the_relaxed_bare_face": "each element's outermost atom lies at a depth of 0.0 Å for Pt and 1.3 Å for Y", "note": "The lattice lengths are the unstrained crystal's, and the bare levels the strained film's.", "bare_work_function_eV": 4.98}, "fit": "2 cells of YPt₃(110) on 6 of Ta(110), with [1-10] along [1-1-1], in 46.0 Å² and 62 atoms; the film is strained by −1.3% and −1.3% in the plane and +1.4% along its normal", "values": {"work_of_separation_J_per_m2": 5.43, "shortest_distance_across_A": 2.59, "contact_potential_eV": 0.04}, "standard_errors": {}, "definitions": {"work_of_separation_J_per_m2": "The energy to part the interface into two relaxed slabs, with the film still strained.", "shortest_distance_across_A": "The shortest distance between an atom of the substrate and one of the film.", "contact_potential_eV": "The film's work function less the substrate's, on the bare faces that join."}, "search": ["the learned potential PET-MAD, with D3's dispersion, relaxed 30 placings of 3 pairs of endings, and has a work of separation of 5.64 J/m² for this one", "YPt₃ ends, before relaxing and in one cell of its face, in Pt₂, YPt at 1.4 Å, Pt₂ at 2.9 Å"], "other_endings": ["in the same DFT with YPt₃ ending in Pt, YPt at 1.4 Å, Pt₂ at 2.9 Å (the cut goes through a plane of Pt₂, and leaves it partly filled, with Pt), which ranks 0.81 J/m² behind: contact potential −0.62 eV and work of separation 4.65 J/m², with a bare work function of 4.33 eV for YPt₃ and Pt–Ta nearest across (its joined cell's furthest atom, of Pt, moved 2.54 Å; less sure, for a rearranged joined cell and a rearranged bare slab)"], "bonding": "shortest distance across 2.59 Å (Pt–Ta, the film's atom first); contacts within 1.17 times their covalent radii and 0.7 Å of both atoms' shortest: Pt–Ta 26.1 per nm² at 2.59–2.81 Å", "structure": {"cell_A": [[-5.705, 0.0, 0.0], [0.0, -8.069, 0.0], [0.0, 0.0, 34.56]], "symbols": "Ta Ta Ta Ta Ta Ta Ta Ta Ta Ta Ta Ta Ta Ta Ta Ta Ta Ta Ta Ta Ta Ta Ta Ta Ta Ta Ta Ta Ta Ta Y Pt Pt Pt Y Pt Pt Pt Y Pt Pt Pt Y Pt Pt Pt Y Pt Pt Pt Y Pt Pt Pt Y Pt Pt Pt Y Pt Pt Pt", "substrate_atoms": 30, "positions_from_the_learned_potential_A": [[-3.8, -5.38, 6.52], [-2.85, -4.04, 8.72], [-3.8, -5.38, 11.09], [-2.85, -4.03, 13.44], [-3.96, -5.38, 15.66], [-4.75, -2.69, 6.52], [-3.8, -1.35, 8.72], [-4.75, -2.69, 11.09], [-3.75, -1.32, 13.44], [-4.58, -2.71, 15.67], [-0.95, -5.38, 6.52], [-5.71, -4.04, 8.72], [-0.95, -5.38, 11.09], [-5.7, -4.04, 13.44], [-1.11, -5.4, 15.7], [-1.9, -2.69, 6.52], [-0.95, -1.35, 8.72], [-1.9, -2.69, 11.09], [-0.9, -1.32, 13.45], [-1.73, -2.69, 15.7], [-2.85, -0.0, 6.52], [-1.9, -6.72, 8.72], [-2.85, -0.0, 11.09], [-1.94, -6.75, 13.44], [-2.84, -0.01, 15.81], [-5.7, -0.0, 6.52], [-4.75, -6.72, 8.72], [-0.0, -8.07, 11.09], [-4.79, -6.75, 13.43], [-5.69, -0.0, 15.81], [-4.26, -8.07, 28.04], [-1.41, -8.07, 27.8], [-5.66, -2.02, 26.64], [-2.86, -2.02, 26.64], [-1.41, -0.0, 25.04], [-4.26, -0.0, 25.15], [-2.85, -2.02, 23.61], [-5.69, -2.02, 23.61], [-4.27, -0.0, 22.15], [-1.41, -0.0, 22.16], [-0.01, -2.04, 20.68], [-2.84, -2.04, 20.67], [-1.42, -8.07, 19.28], [-4.27, -0.0, 19.26], [-3.07, -1.96, 17.81], [-0.08, -1.91, 17.81], [-4.26, -4.03, 28.04], [-1.41, -4.03, 27.8], [-5.66, -6.05, 26.64], [-2.86, -6.05, 26.64], [-1.41, -4.04, 25.04], [-4.26, -4.04, 25.15], [-2.85, -6.05, 23.61], [-5.69, -6.05, 23.61], [-4.27, -4.04, 22.15], [-1.41, -4.04, 22.12], [-5.69, -6.03, 20.67], [-2.82, -6.03, 20.68], [-1.41, -4.04, 19.13], [-4.27, -4.04, 19.15], [-2.75, -6.15, 17.81], [-5.46, -6.11, 17.81]], "relaxed_positions_A": [[-3.8, -5.38, 6.52], [-2.85, -4.04, 8.72], [-3.8, -5.38, 11.09], [-2.85, -4.03, 13.38], [-3.93, -5.37, 15.62], [-4.75, -2.69, 6.52], [-3.8, -1.35, 8.72], [-4.75, -2.69, 11.09], [-3.76, -1.31, 13.41], [-4.62, -2.71, 15.62], [-0.95, -5.38, 6.52], [-5.71, -4.04, 8.72], [-0.95, -5.38, 11.09], [-5.7, -4.04, 13.38], [-1.07, -5.39, 15.68], [-1.9, -2.69, 6.52], [-0.95, -1.35, 8.72], [-1.9, -2.69, 11.09], [-0.9, -1.31, 13.42], [-1.78, -2.69, 15.68], [-2.85, -0.0, 6.52], [-1.9, -6.72, 8.72], [-2.85, 0.0, 11.09], [-1.95, -6.76, 13.42], [-2.85, -0.01, 15.83], [-5.7, -0.0, 6.52], [-4.75, -6.72, 8.72], [0.0, -8.07, 11.09], [-4.8, -6.76, 13.41], [-5.7, 0.01, 15.83], [-4.27, -8.06, 28.03], [-1.41, -8.06, 27.79], [-5.67, -2.02, 26.63], [-2.87, -2.02, 26.63], [-1.42, 0.0, 25.03], [-4.27, 0.0, 25.14], [-2.85, -2.02, 23.6], [-5.69, -2.02, 23.6], [-4.27, -0.0, 22.15], [-1.42, -0.0, 22.13], [-0.01, -2.03, 20.66], [-2.84, -2.03, 20.66], [-1.42, -8.07, 19.27], [-4.27, -0.0, 19.26], [-3.08, -1.96, 17.79], [-0.09, -1.93, 17.79], [-4.27, -4.03, 28.03], [-1.41, -4.03, 27.79], [-5.67, -6.05, 26.63], [-2.87, -6.05, 26.63], [-1.42, -4.03, 25.03], [-4.27, -4.03, 25.14], [-2.85, -6.05, 23.6], [-5.69, -6.05, 23.6], [-4.27, -4.03, 22.14], [-1.42, -4.03, 22.09], [-5.7, -6.04, 20.66], [-2.83, -6.04, 20.66], [-1.42, -4.03, 19.14], [-4.27, -4.03, 19.2], [-2.75, -6.14, 17.79], [-5.46, -6.1, 17.79]], "largest_force_eV_per_A": 0.017}, "run_times": ["structure search with the learned potential PET-MAD and D3 (62 atoms): 207 s on 16 vCPUs (AMD EPYC).", "r²SCAN+rVV10 relaxation of a slab in our DFT code, 5 runs (30 to 62 atoms): 27 to 152 s each on 16 vCPUs (AMD EPYC, Intel Xeon).", "r²SCAN+rVV10 single point of a slab in our DFT code, 5 runs (30 to 62 atoms): 25 to 146 s each on 16 vCPUs (AMD EPYC, Intel Xeon)."]}